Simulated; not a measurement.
{"formula": "TiCrRuAl", "space_group": "F-43m", "property": "orbital make-up of the electronic states", "method": {"name": "r²SCAN, with Löwdin's projections of the states", "program": "our DFT code", "known_error": "In our tests on 61 crystals, our DFT code and VASP agreed within 0.05 eV on a centre and 1 point on a share nine times in ten, but another choice of orbitals often changes a share by 10 to 60% of itself, and typically moves a centre by 0.1 eV, or by 0.3 for an early metal's d and 0.7 for a metal's p."}, "notes": ["Our DFT code projects the states on free atoms' orbitals, made orthogonal by Löwdin's method, and our own script averages over energy, so counts and shares are approximate.", "A shell's centre is the mean energy of the middle 80% of its filled states, over all its element's atoms, and its marks are the means around their 10% and 90% points. Its count includes its share of the bonds, so a formally empty shell has one too.", "The shares of the highest filled and the lowest empty state are means over any states that are degenerate with them. Those within 0.3 eV can differ, since a flatter band nearby can outweigh that state.", "The rest of the states lies in shells that aren't named, such as most elements' outer s, or in no orbital, as between the atoms. Most metals' empty p shells aren't projected on, so their neighbours' counts and shares take in part of that weight.", "The remaining notes are on the crystal's structure and ground state.", "r²SCAN can choose the wrong magnetic order, or give one to a crystal that really has none."], "caution": "The crystal's structure or ground state is in some doubt; see the notes after the results.", "structure": {"cell": {"a": 6.101}, "sites": [["Ti", "4a", 0, 0, 0], ["Cr", "4c", 0.25, 0.25, 0.25], ["Ru", "4d", 0.75, 0.75, 0.75], ["Al", "4b", 0.5, 0.5, 0.5]], "relaxed_in": "r²SCAN", "starting_structure": "a calculated one from the Open Quantum Materials Database"}, "values": {"filled_shells": {"Ti 3d": {"electrons_per_atom": 2.9, "centre_eV": -2.26, "lower_mark_eV": -4.6, "upper_mark_eV": -0.8}, "Cr 3d": {"electrons_per_atom": 5.0, "centre_eV": -2.53, "lower_mark_eV": -4.2, "upper_mark_eV": -1.3}, "Ru 4d": {"electrons_per_atom": 7.5, "centre_eV": -2.73, "lower_mark_eV": -4.4, "upper_mark_eV": -1.4}, "Al 3p": {"electrons_per_atom": 2.5, "centre_eV": -3.24, "lower_mark_eV": -5.4, "upper_mark_eV": -1.0}}, "shares_within_0.3_eV_of_the_valence_band_top_percent": {"Ti 3d": 48, "Cr 3d": 18, "Ru 4d": 17, "Al 3p": 4, "the rest": 13}, "shares_within_0.3_eV_of_the_conduction_band_bottom_percent": {"Cr 3d": 41, "Ti 3d": 39, "Ru 4d": 9, "Al 3p": 3, "the rest": 9}, "shares_of_the_highest_filled_state_percent": {"Ti 3d": 56, "Ru 4d": 15, "Cr 3d": 14, "the rest": 15}, "shares_of_the_lowest_empty_state_percent": {"Ti 3d": 48, "Cr 3d": 37, "Al 3p": 3, "Ru 4d": 1, "the rest": 11}, "other_spins_edge_below_the_valence_band_top_eV": 0.64, "other_spins_edge_above_the_conduction_band_bottom_eV": 0.2, "top_and_bottom_have_opposite_spins": true}, "ground_state": {"method": "r²SCAN", "program": "our DFT code", "energy_above_hull_meV_per_atom": 0, "magnetic_order": "ferromagnetic"}, "notes_on_the_results": {"notes": ["Energies are from the valence-band top, and states are counted down to −12 eV, or −17 for Ti 3d, Cr 3d and Al 3p. A shell may have gaps between its marks, so its centre is a mean and needn't be a level. Weight in a distant band can pull a mark far out, and the centre too.", "The remaining notes are on the crystal's structure and ground state.", "Calculated moments can open a gap as narrow as this crystal's in one that is really a metal, as r²SCAN's do in TaSe₂, though a real gap may also be wider."]}, "run_times": {"this_property": ["Our DFT code, r²SCAN single point with density of states (4 atoms, 8×8×8 k-mesh, 16×16×16 k-mesh for the density of states, spin-polarised): 26 s on 4 vCPUs (AMD EPYC)."]}}